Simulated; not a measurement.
{"formula": "SnTeSe", "space_group": "C2/m", "property": "relaxed structure and formation energy", "method": {"name": "r²SCAN+rVV10", "program": "dft", "known_error": "On layered crystals in our tests, it missed measured formation enthalpies by 0.08 eV per atom and volumes by 1.9% on average. Its competing phases and elements may have used any of our builds. Put on one zero, their energies agreed within 0.13 meV per atom in nine of ten, but about one magnetic run in fifty ended in another state."}, "notes": ["A learned potential took the relaxation's first steps, and DFT finished it. No distortion of lower symmetry was looked for, except any that an order of spins or orbitals brings, so the crystal may be unstable against one.", "The values with spin–orbit coupling rest on a further run, with no atom moved. All the others leave it out. The states at the Fermi level that it has with the coupling are averaged over about 0.1 eV.", "The hull is built from a list of measured and predicted phases of these elements, in the same method. Most of those were relaxed by a learned potential and then loosely by DFT, which in a few left the potential's cell as it was.", "The formation energy is relative to grey Sn, trigonal Te and trigonal Se.", "Our list of phases has no other structure of this formula, so none was compared."], "caution": "Some of these results are doubtful; see the notes after them.", "values": {"formation_energy_eV_per_atom": -0.279, "energy_above_hull_meV_per_atom": 40, "cohesive_energy_eV_per_atom": 3.17, "band_gap_eV": 0.05, "gap_is_direct": false, "least_direct_gap_eV": 0.23, "density_g_per_cm3": 6.09, "volume_Å3_per_atom": 29.55, "magnetic_order": "none", "formation_energy_with_spin_orbit_eV_per_atom": -0.278, "band_gap_with_spin_orbit_eV": 0.0, "states_at_fermi_level_with_spin_orbit_per_eV_per_atom": 0.06, "dimensions_of_bonding": 2, "is_polar": false, "nearest_neighbours_Å": {"Sn–Se": 2.71, "Sn–Te": 2.93}, "neighbours": {"Sn": "3 Se (1 at 2.71 and 2 at 2.76 Å) and 3 Te at 2.93 Å [SnSe₃Te₃ octahedron, angles 86 to 93°]", "Te": "3 Sn at 2.93 Å", "Se": "3 Sn (1 at 2.71 and 2 at 2.76 Å)"}, "shortest_distances_of_other_pairs_Å": {"Sn–Sn": 3.9}, "lowest_mixture_of_other_formulas": [{"formula": "SnSe2", "space_group": "P-3m1", "share_of_atoms": 0.5, "formation_energy_eV_per_atom": -0.443, "structure_is_from": "the Materials Project"}, {"formula": "Sn3Te4", "space_group": "R-3m", "share_of_atoms": 0.389, "formation_energy_eV_per_atom": -0.252, "structure_is_from": "Alexandria"}, {"formula": "Te", "share_of_atoms": 0.111}], "energy_above_that_mixture_meV_per_atom": 40}, "structure": {"cell": {"a": 14.709, "b": 3.996, "c": 6.862, "beta": 118.46}, "sites": [["Sn", "4i", 0.2519, 0, 0.2457], ["Te", "4i", 0.1119, 0, 0.4384], ["Se", "4i", 0.3684, 0, 0.0366]], "relaxed_in": "r²SCAN+rVV10", "before_relaxation": {"source": "a calculated one from the Alexandria database", "space_group": "C2/m", "cell": {"a": 15.345, "b": 3.963, "c": 6.993, "beta": 116.56}, "sites": [["Sn", "4i", 0.2467, 0, 0.2389], ["Te", "4i", 0.1178, 0, 0.4523], ["Se", "4i", 0.3656, 0, 0.0379]]}}, "notes_on_the_results": {"notes": ["With a gap as narrow as this crystal's, r²SCAN+rVV10 can put the wrong valley lowest, as it does in Ge.", "Through its 3 Te and 3 Se, Sn shares edges with 6 Sn.", "The strongest bonds, judged by their lengths, form layers, and the shortest contact between those is Te–Te at 3.77 Å.", "No moments survive from a start with parallel spins.", "The band gap is indirect, from a point near k = (0.37, 0, −0.43) to a point near k = (0.26, 0.45, −0.55). The least direct gap lies at a point near k = (0.5, 0, −0.17). Here k is in the reciprocal axes of the conventional cell.", "With spin–orbit coupling it has no gap, as the valence and conduction bands overlap by at least 0.03 eV.", "In r²SCAN+rVV10, a gap as narrow as this crystal's is often half the real one, or less."]}, "run_times": {"relaxation_and_ground_state": ["The learned potential PET-MAD, first guess at the structure, which DFT may not use (6 atoms): 14 s on 4 vCPUs (AMD EPYC).", "r²SCAN+rVV10 single point, 4 runs (6 atoms): from 8 s (64 k-points, light settings) to 10 s (160 k-points) on 4 vCPUs (AMD EPYC), summing to 36 s.", "r²SCAN+rVV10 relaxation, 3 runs (6 atoms): from 9 s (240 k-points, 4 steps) to 14 s (192 k-points, 9 steps) on 16 vCPUs (AMD EPYC), summing to 36 s.", "r²SCAN+rVV10 single point with band energies (6 atoms, 240 k-points, bands at 373 k-points): 11 s on 16 vCPUs (AMD EPYC).", "r²SCAN+rVV10 single point with band energies, 2 runs (6 atoms, 240 k-points): 14 s (bands at 26 k-points) and 16 s (bands at 38 k-points) on 4 vCPUs (AMD EPYC).", "r²SCAN+rVV10+SOC single point with band energies (6 atoms, 160 k-points, bands at 15 k-points): 12 s on 16 vCPUs (AMD EPYC).", "r²SCAN+rVV10+SOC single point with density of states (6 atoms, 135 k-points, 1,080-point k-mesh for the density of states): 1.9 min on 16 vCPUs (AMD EPYC).", "Together these used 51 vCPU-minutes."]}}